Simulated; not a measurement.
{"formula": "HgBeS2", "space_group": "Pna2_1", "property": "surface energy and band edges", "of": {"face": "(1 0 0)", "termination": "S, with Hg at 0.16 Å beneath it as cut"}, "method": {"name": "r²SCAN on a slab, with HSE06 for the band edges that are marked so", "program": "dft", "known_error": "In our tests on ten faces, ionisation energies were on average 0.4 eV off in HSE06 and 0.8 in r²SCAN, and up to 1.1 and 1.7 too low (MgO), and seven faces' affinities 0.3 and 0.4 eV off on average, and up to 0.9 and 1.2; the surface energy is untested."}, "notes": ["The cut breaks 4.2 Be–S (2.13 Å) and 4.2 Hg–S (2.57 Å) bonds per nm², for the two new faces together.", "The slab is bare and stoichiometric. A learned potential (PET-OMat) chose its cut and starting positions, from which r²SCAN relaxed it, with its middle held. A reconstruction may have been missed.", "The values leave out spin–orbit coupling.", "The remaining notes are on the crystal's structure and ground state.", "The gap in r²SCAN is typically 20 to 30% too narrow, by our tests."], "values": {"surface_energy_J_per_m2": 0.36, "ionisation_energy_eV": 6.2, "electron_affinity_eV": 4.22, "ionisation_energy_hse06_eV": 6.55, "electron_affinity_hse06_eV": 3.98, "gap_at_face_eV": 1.97, "tensile_surface_stress_averaged_over_directions_N_per_m": 0.2, "outer_atoms_move_out_from_slab_middle_A": {"S": 0.08}}, "structure": {"cell": {"a": 6.446, "b": 7.65, "c": 6.249}, "sites": [["Hg", "4a", 0.0867, 0.1249, 0], ["Be", "4a", 0.0701, 0.6254, 0.0065], ["S", "4a", 0.0507, 0.5936, 0.6683], ["S", "4a", 0.1122, 0.1553, 0.5956]], "relaxed_in": "r²SCAN", "starting_structure": "a calculated one from the Alexandria database", "slab": {"atoms": 48, "thickness_A": 19.3, "surface_cell": {"a": 6.25, "b": 7.65, "gamma": 90.0}}}, "ground_state": {"method": "r²SCAN", "program": "dft", "energy_above_hull_meV_per_atom": 44, "magnetic_order": "none"}, "run_times": {"this_property": ["The learned potential PET-OMat, first guess at the structure, which DFT may not use (16 atoms): 11 s on 4 vCPUs (AMD EPYC).", "The learned potential PET-OMat, screening and relaxations of candidate slabs, 3 runs (at most 128 atoms): from 45 s (1 face) to 9.3 min (14 faces) on 16 vCPUs (AMD EPYC), summing to 11 min.", "r²SCAN relaxation in a fixed cell, 8 runs (cell with vacuum): from 16 s (32 atoms, 9 k-points, 4 steps) to 61 s (80 atoms, 6 k-points, 7 steps) on 16 vCPUs (AMD EPYC), summing to 4.2 min.", "r²SCAN single point, 12 runs (cell with vacuum): from 11 s (48 atoms, 4 k-points) to 42 s (80 atoms, 8 k-points) on 16 vCPUs (AMD EPYC), summing to 4.7 min.", "r²SCAN single point, 5 runs: from 14 s (16 atoms, 48 k-points) to 20 s (32 atoms, 4 k-points, cell with vacuum) on 4 vCPUs (AMD EPYC), summing to 86 s.", "r²SCAN single point with band energies, 4 runs (cell with vacuum): from 44 s (48 atoms, 12 k-points, bands at 20 k-points) to 1.7 min (80 atoms, 8 k-points, bands at 17 k-points) on 16 vCPUs (AMD EPYC), summing to 5.1 min.", "r²SCAN single point with band energies (16 atoms, 36 k-points, bands at 1 k-point): 11 s on 4 vCPUs (AMD EPYC).", "HSE06 single point, 5 runs: from 22 s (16 atoms, 36 k-points) to 65 s (48 atoms, 4 k-points, cell with vacuum) on 16 vCPUs (AMD EPYC), summing to 3.3 min.", "Together these used 7.6 vCPU-hours.", "These runs were for 4 cuts of its faces together."]}}